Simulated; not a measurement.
{"formula": "RhCuAg", "space_group": "P4/nmm", "property": "plasma frequency and Fermi velocity", "method": {"name": "r²SCAN", "program": "The DFT code and BoltzTraP2 26.3.1", "known_error": "In our tests on 28 metals, its plasma frequencies missed the measured ones by 13% in the median and were mostly too high, most of all in the magnets Fe and FeSn, at 1.7 and 2.6 times the measured."}, "notes": ["BoltzTraP2 interpolated the bands from 588 irreducible k-points. The sums over the Fermi surface are at 300 K, without spin–orbit coupling. The plasma frequency is Drude's, unscreened. All electrons are taken to have one mean free path λ, which isn't calculated. Correlations that make electrons heavier are left out."], "structure": {"origin_choice": 2, "cell": {"a": 2.748, "c": 11.26}, "sites": [["Rh", "2c", 0.25, 0.25, 0.0784], ["Cu", "2c", 0.25, 0.25, 0.7659], ["Ag", "2c", 0.25, 0.25, 0.402]], "relaxed_in": "r²SCAN", "starting_structure": "a calculated one from the Alexandria database"}, "values": {"plasma_frequency_eV": 5.24, "rms_fermi_velocity_1e5_m_per_s": 4.97, "resistivity_times_mean_free_path_1e-16_ohm_m2": 10.6, "lowest_plasma_frequency_eV": 4.2, "highest_plasma_frequency_eV": 5.7, "resistivity_times_mean_free_path_along_best_axis_1e-16_ohm_m2": 9.2, "resistivity_times_mean_free_path_along_worst_axis_1e-16_ohm_m2": 15.3}, "ground_state": {"method": "r²SCAN", "program": "dft", "energy_above_hull_meV_per_atom": 70, "magnetic_order": "none"}, "notes_on_the_results": {"notes": ["The plasma frequency is 5.70 eV in the ab plane and 4.20 along c, with a root mean square of 5.24. On their own k-mesh, these sums have 0.60 states per eV and atom at the Fermi level.", "The resistivity times λ is 9.20 × 10⁻¹⁶ Ω m² in the ab plane and 15.3 along c, with a harmonic mean of 10.6."]}, "run_times": {"this_property": ["r²SCAN single point with band energies, 4 runs (6 atoms, 512 k-points): from 15 s (bands at 98 k-points) to 29 s (bands at 320 k-points) on 4 vCPUs (AMD EPYC), summing to 89 s.", "r²SCAN single point with band energies (6 atoms, 512 k-points, bands at 588 k-points): 9 s on 16 vCPUs (AMD EPYC).", "BoltzTraP2, band interpolation and Boltzmann transport, 3 runs (6 atoms, 9 bands): from 9 s (98 irreducible k-points) to 12 s (588 irreducible k-points) on 4 vCPUs (AMD EPYC), summing to 30 s.", "Together these used 10 vCPU-minutes."]}}